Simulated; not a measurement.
{"material": "amorphous Al₅₀Si₅₀ oxynitride with 7% N", "nominal_atomic_percent": {"Al": 18.58, "N": 4.4, "O": 58.44, "Si": 18.58}, "how_its_cells_were_made": "The learned potential PET-MAD-S 1.6 cooled 6 melts of about 99 atoms (starting temperature 3800 to 4200 K) at 84 to 92 K/ps, with its pressure corrected to DFT's, to 45% of their starting temperature, and then to 300 K in a few ps. VASP, in r²SCAN+rVV10 without spin, then relaxed each glass's atoms and volume at 0 K. Springs kept the hot anions from pairing. So fast a quench leaves more disorder than a real glass has, and the composition may really crystallise or unmix.", "cell": "Number 3 of 6. One cell's values scatter about the glass's.", "atoms_in_the_cell": {"Al": 18, "N": 4, "O": 57, "Si": 18}, "structure": {"method": "A learned potential's quench, last relaxed in r²SCAN+rVV10 by our DFT code.", "cubic_cell_side_angstrom": 10.641, "positions_angstrom": {"Al": [[4.1, 0.28, 2.19], [2.84, 6.1, 8.24], [8.75, 4.93, 2.42], [6.53, 2.66, 8.49], [10.17, 9.36, 4.18], [7.97, 10.31, 8.03], [2.38, 6.76, 0.77], [1.76, 3.01, 9.51], [9.66, 3.32, 8.83], [0.43, 5.96, 9.96], [9.72, 6.79, 4.64], [2.87, 0.58, 8.46], [9.04, 4.23, 5.51], [4.49, 1.36, 4.63], [7.95, 7.77, 2.82], [8.65, 5.93, 7.61], [0.83, 3.98, 1.87], [0.03, 0.22, 8.54]], "N": [[8.64, 2.38, 5.48], [6.47, 6.56, 2.8], [8.55, 8.45, 4.45], [4.01, 6.03, 1.05]], "O": [[2.44, 0.64, 2.05], [5.92, 3.82, 7.43], [7.84, 7.79, 10.01], [0.0, 1.9, 9.08], [0.42, 4.33, 9.3], [3.15, 8.48, 5.3], [5.9, 5.65, 5.53], [5.65, 1.88, 9.73], [4.37, 10.33, 3.89], [0.46, 7.97, 5.02], [7.58, 8.95, 7.05], [4.91, 10.58, 0.74], [7.13, 1.24, 7.53], [7.84, 4.6, 4.0], [2.52, 2.33, 7.88], [8.22, 5.16, 0.74], [7.95, 3.24, 9.59], [5.81, 4.63, 10.18], [10.53, 9.23, 2.52], [2.25, 6.23, 4.4], [7.01, 6.12, 7.96], [9.88, 3.68, 2.33], [7.31, 0.05, 5.16], [9.79, 6.74, 8.8], [2.08, 8.39, 1.26], [9.51, 0.43, 7.17], [5.8, 2.1, 5.41], [6.73, 3.16, 1.5], [9.3, 6.56, 2.9], [4.83, 1.78, 2.91], [1.84, 6.76, 6.96], [4.41, 10.49, 8.65], [2.61, 1.35, 10.05], [0.53, 2.29, 6.21], [8.78, 6.09, 5.9], [9.39, 9.63, 9.06], [4.13, 3.38, 1.09], [4.27, 8.01, 2.91], [5.57, 8.0, 0.58], [3.1, 4.4, 9.56], [7.69, 9.04, 1.63], [9.16, 4.22, 7.42], [2.31, 4.07, 5.86], [0.64, 10.54, 0.35], [1.22, 2.69, 0.71], [5.84, 8.53, 5.08], [3.01, 1.51, 5.46], [6.79, 10.07, 9.75], [10.62, 5.0, 4.82], [1.53, 10.27, 8.04], [10.42, 0.29, 4.72], [5.24, 4.26, 3.41], [10.44, 8.0, 0.17], [4.43, 6.05, 7.7], [1.98, 6.76, 9.62], [1.01, 5.58, 0.99], [1.9, 3.91, 3.23]], "Si": [[9.34, 8.11, 9.64], [1.61, 4.74, 4.55], [7.19, 4.07, 0.2], [4.25, 4.65, 0.08], [0.65, 9.08, 1.16], [5.33, 0.32, 9.88], [7.34, 9.09, 5.46], [5.11, 7.06, 1.85], [7.22, 1.54, 5.81], [9.93, 1.33, 5.81], [6.34, 5.32, 4.01], [6.92, 8.79, 0.25], [5.26, 3.18, 2.23], [2.13, 2.52, 6.3], [5.8, 5.42, 7.17], [1.69, 1.12, 0.74], [4.42, 8.74, 4.34], [1.96, 7.39, 5.5]]}}, "density": {"method": "The volume that VASP's r²SCAN+rVV10 gave after the learned potential's quench.", "known_error": "It was 4% from the measured density (root mean square) in 45 oxide glasses and dense films.", "g_per_cm3": 2.7}, "thermal_conductivity": {"method": "Calculated by the harmonic theory of Allen and Feldman, in r²SCAN+rVV10 without spin, by our plane-wave PAW DFT code. That relaxed the cell's atoms again at its volume, to 0.003 eV/Å, and found its force constants by perturbation theory, at 500 eV and Γ. They were interpolated to 4×4×4 wavevectors, with the long-ranged forces of the Born charges. A mode's diffusivity sums its couplings to the others by the heat flux, and we gave that sum's delta function a Gaussian's standard deviation of 1.6 meV, which is four spacings of the lower half of the modes. The modes have Bose–Einstein statistics, and the structure is frozen at every temperature. Anharmonicity, the long free paths of sound waves, any electrons' heat and a film's interfaces are left out.", "known_error": "It usually reads low, and it failed its check on films. For about 55 bulk oxide glasses at room temperature, it gave a median 0.8 of the measured value, and 0.65 to 1.1 for eight in ten. About a quarter of those were measured as diffusivities, which we multiplied by our own heat capacities. For 19 oxide and nitride films the median was 0.8 too, but that range was 0.5 to 1.6, and it predicted the changes between one laboratory's films no better than assuming none. In–Zn and In–Ga–Zn oxides read 0.45 to 0.75, and no oxide of Hf or Zr could be checked. Other temperatures are nearly unchecked, and the cold values can be much lower still, as Si₃N₄'s was at 100 K.", "at_300_k_w_per_m_k": 1.1, "along_x_y_and_z_at_300_k_w_per_m_k": [1.07, 1.08, 1.15], "by_temperature_w_per_m_k": {"100 K": 0.485, "150 K": 0.715, "200 K": 0.884, "250 K": 1.01, "300 K": 1.1, "400 K": 1.23, "500 K": 1.31, "600 K": 1.35}}, "dielectric_response": {"method": "Perturbation theory in r²SCAN+rVV10 by our DFT code, on a shifted 2×2×2 mesh, with the ions' part from the harmonic modes at Γ. One soft mode can dominate that part in a cell.", "known_error": "These weren't themselves checked against measurements. In 356 oxide cells both constants were a median 2% above those of a method in VASP, whose static constant erred by about 25% against measured oxides. That one was 1.6 to 1.8 times too high for five of nine films with much La or Zr, and only 0.4 to 0.6 of the four highest measured constants, those of Nb₂O₅, SrTa₂O₆, LaLuO₃ and a bismuth borate.", "electronic_dielectric_constant": 2.56, "static_dielectric_constant": 5.91, "mean_born_charges_e": {"Al": 2.71, "N": -2.05, "O": -1.72, "Si": 3.18}}, "run_times": ["r²SCAN+rVV10 relaxation, perturbation theory with a field and Allen–Feldman sums in our DFT code (97 atoms): 348 s on 16 vCPUs (AMD EPYC)."]}